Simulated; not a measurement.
{"formula": "Ag5Zn", "space_group": "R32", "property": "optical response and colour of a metal", "method": {"name": "r²SCAN", "program": "dft", "known_error": "In our tests on 21 metals, its reflectance near 633 nm missed the measured one by 4 percentage points in the median, but by 19 to 28 in copper, TiN and AuAl₂, and in an earlier test by 38 in VN."}, "notes": ["The spectrum is that of independent particles, without local fields or spin–orbit coupling. The free electrons' damping isn't calculated, but taken as 0.1 eV. The transitions between bands are smeared by 0.1 eV, and their lifetimes, which would smooth peaks and dips, are left out.", "A reflectance is a flat surface's at normal incidence, and the colour is that of its mirror reflection in daylight. They and ε are means over polarisations. The film is free-standing and has that mean ε, and the sunlight is AM1.5G. The sphere is far smaller than the wavelength, and a value for a range is a mean over photon energy.", "r²SCAN puts the filled d bands of Ag too high, so any transitions from them begin too low, in a true metal by some tenths of an eV.", "The lowest plasmon is taken as the first energy at which ε₁ rises through zero with an ε₂ under 2, or under 5 if that zero is sharp."], "values": {"unscreened_plasma_energy_of_free_electrons_eV": 8.08, "least_unscreened_plasma_energy_over_polarisations_eV": 8.02, "polarisation_of_plasmon_and_onset": "none, as they are those of the mean ε", "lowest_plasmon_eV": null, "interband_onset_eV": null, "reflectance_percent": {"450 nm": 84, "550 nm": 91, "633 nm": 91, "650 nm": 91}, "permittivity_at_633_nm": {"ε1": -22, "ε2": 5.3}, "interband_ε2": {"0.5 eV": 40, "0.75 eV": 20, "1 eV": 18, "1.25 eV": 25, "1.5 eV": 15, "2 eV": 4.1, "3 eV": 1.9, "5 eV": 3.7}, "plasmonic_quality_−ε1/ε2_at_633_nm": 4.2, "colour_CIELAB": {"L*": 96, "a*": -2, "b*": 5, "C*": 5}, "sunlight_absorbed_by_an_opaque_piece_percent": 12, "daylight_through_a_10_nm_film_percent": 42, "width_of_hyperbolic_range_eV": 0.0, "absorption_of_a_small_sphere_in_water_um2_per_um3": {"400 to 700 nm": 21, "700 to 1350 nm": 1.4}, "mean_interband_ε2_from_800_to_2500_nm": 22}, "structure": {"cell": {"a": 4.968, "c": 14.106}, "sites": [["Ag", "6c", 0, 0, 0.1658], ["Ag", "9d", 0.663, 0, 0], ["Zn", "3b", 0, 0, 0.5]], "relaxed_in": "r²SCAN", "starting_structure": "a guess, made by putting other elements into another crystal's structure, and relaxing or resizing it with learned potentials"}, "ground_state": {"method": "r²SCAN", "program": "dft", "energy_above_hull_meV_per_atom": 15, "magnetic_order": "none"}, "notes_on_the_results": {"notes": ["The free electrons' plasma energy is 8.08 eV (8.0 across c and 8.2 along c). The mean ε₁ first rises through zero at 7.26 eV, but with an ε₂ of 2.0 that is too damped to count as a plasmon. With such a loss a zero counts only if its width is under a fifth of its energy, and this one's width is 6.02 eV. The mean ε has no plasmon up to 23 eV. By axis, the lowest plasmons are: none under 8 eV (a zero at 7.15 eV is too damped) across c and 7.57 eV along c.", "Up to 8 eV, the mean ε₂ of the transitions between bands has local peaks of 25 at 1.2 eV and 4.1 at 4.2 eV. It is already over 1 at 0.3 eV, the lowest energy that is looked at, so no onset is given.", "At 633 nm, depending on the polarisation, it reflects 90% across c and 93% along c, a contrast of 3 points.", "Between 0.5 and 5 eV, a small sphere of it in water absorbs with its most prominent peak at 3.28 eV, where its cross-section for each volume is 230 μm² per μm³ and ε is −3.6 + 1.2i for the polarisation that absorbs most. The sphere's plasmon needs ε₁ near −3.5 and a small ε₂.", "From 7.16 eV to 7.57 eV, ε₁ is negative for one polarisation and positive for another. But to count as hyperbolic it has to be larger in size than ε₂ in both, and no such range is 0.05 eV wide. Within that stretch it comes nearest at 7.33 eV, where ε is 0.15 + 1.9i across c and −0.15 + 2.1i along c."]}, "run_times": {"this_property": ["r²SCAN single point with independent-particle optics (6 atoms, 675 k-points, 86 bands, k·p interpolation between the k-points): 89 s on 4 vCPUs (Intel Xeon)."]}}